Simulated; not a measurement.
{"fragment": "CCHC", "formula": "C3H", "face": "Ru(10-11)", "about": "Part of a network of reactions for the thermal atomic layer deposition of Ru on itself. The slab was cut from the crystal at rev-vdW-DF2's lattice (a = 2.711, c = 4.276 Å), and is 6.5 Å thick, with its lowest 50% of atoms held. In rev-vdW-DF2 its surface energy is 10% above that of the lowest face that was tried, (0001). In rev-vdW-DF2's tests of this slab with Cl, CO and an adatom, a finer k-mesh than the energies' moved an energy of adsorption by up to 0.02 eV (1.0%), a wider cell (where the site was the same) by 0.008 eV (0.4%), and more held layers by 0.09 eV (4.8%), where the percentages are of those energies' mean size.", "method": "Plane-wave PAW DFT. rev-vdW-DF2 made the structures and vibrations, from starts that learned potentials proposed, and r²SCAN+rVV10, optB88-vdW and RPBE are single points on those structures. optB88-vdW is close kin to rev-vdW-DF2, so their agreement shows little, and RPBE has no dispersion, so it binds large fragments too weakly. A star marks what is adsorbed. Each fragment is alone in its cell on a clean face, where a film that grows is crowded and rough. Energies are electronic, with no zero-point energy unless they say so. The slab is Ru56, with its lowest 28 atoms held, in a cell of 0.93 nm² by 22.5 Å, with a dipole correction. Its k-mesh is 2×2 shifted for structures and 3×3 for energies, which are extrapolated from a Gaussian smearing of 0.2 eV. Each energy had a search for lower electronic states. rev-vdW-DF2's also tested for a magnet, and the other methods have spin only where it found one. Free molecules and solids were relaxed in rev-vdW-DF2 too, in cells and meshes of their own, and each method has one cutoff for them and the slab. Atoms count as bonded within 1.22 times the sum of their covalent radii plus 0.1 Å, and hollows of different stacking aren't told apart. Wavenumbers are with the slab held still, so by the reduced mass the stretch of a bond to one of its atoms is too low, by up to about half where that atom is much the lighter.", "search": "The learned potential PET-MAD relaxed 112 starts, which were made by docking it at random sites. It then tried 64 changes to the lowest. Another learned potential relaxed 144 more starts. DFT relaxed 2 of the proposed structures.", "known_errors": ["Against 9 binding energies of H, O and small molecules on Ru, Rh and Ir, derived from measurements, the mean absolute error was 0.33 eV (29% of the mean size) in rev-vdW-DF2, 0.49 (43%) in r²SCAN+rVV10, 0.33 (29%) in optB88-vdW and 0.29 (25%) in RPBE. In rev-vdW-DF2, all of them were too strong. RPBE's error is mostly that of NH₃ and two alkanes, which it binds too weakly or not at all. In rev-vdW-DF2, 7 differences between them of over 0.2 eV (0.61 on average) were 25% off, and 100% had the right sign. So rev-vdW-DF2 missed our pass mark (0.2 eV and 25%, with differences under 50% off and 85% right in sign). Trends between faces are barely tested. No measured case had a halogen, a precursor or a large ligand, or was on Mo or a compound.", "A random 75 early fragments were searched again, about three times as hard and from another seed. In rev-vdW-DF2 that found a state over 0.1 eV lower (3% of a mean formation energy) in 6 of them, by at most 0.8 eV. The larger ones among them had had about 50 to 65 starts on PET-MAD, where later ones have 112."], "first_starts_that_became_something_else_on_PET-MAD": {"CCC* + H*": 4, "cyclo[CCCH]*": 3, "CHCC*": 1}, "formation_energy_eV": {"reaction": "3 CH4(g) → CCHC* + 5.5 H2(g)", "rev-vdW-DF2": 2.81, "r²SCAN+rVV10": 3.1, "optB88-vdW": 3.08, "RPBE": 3.91, "range": "1.10 eV, 34% of their mean size (0.29 eV without RPBE)", "signs": "agree"}, "in_rev-vdW-DF2": {"bonded": "C to 4 Ru (×2); C to 2 Ru", "bonds_to_the_slab_Å": {"C1–Ru(s)": [2.08, 2.12, 2.16, 2.18], "C2–Ru(s)": [2.19, 2.28], "C4–Ru(s)": [2.07, 2.12, 2.16, 2.19]}, "own_bonds_Å": {"C1–C2": 1.5, "C2–H3": 1.1, "C2–C4": 1.5}, "bader_charge_e": -1.17, "bader_charges_e": {"C1": -0.56, "C2": -0.14, "H3": 0.09, "C4": -0.56}, "work_function_eV": {"clean": 5.2, "with_it": 4.92}, "d_band_centre_of_the_bonded_atoms_when_clean_eV": -1.38, "largest_move_of_a_slab_atom_Å": 0.07, "wavenumbers_cm-1": "254 292 377 407 434 441 564 795 845 981 1094 3012", "poses_and_their_eV_above_it_on_the_structures_mesh": [["C to 4 Ru (×2); C to 2 Ru", 0.0], ["C to 4 Ru; C to 1 Ru; C to 3 Ru", 0.24]], "structure_Å": "C1 0.00 0.00 0.85; C2 0.18 1.27 1.63; H3 0.39 1.27 2.71; C4 -0.01 2.53 0.85; Ru(s) 1.30 1.27 -0.24; Ru(s) 1.25 -1.43 -0.21; Ru(s) -1.39 -1.45 0.07; Ru(s) -1.42 1.26 0.01; Ru(s) 1.25 3.97 -0.21; Ru(s) -1.39 3.98 0.06"}, "run_times": ["a search for a fragment's poses with the learned potential PET-MAD (60 atoms): 200 s on 16 vCPUs (AMD EPYC).", "relaxations with a learned potential, and not DFT (60 atoms): 9 s on one shared H100.", "rev-vdW-DF2 relaxation of a slab, 3 runs (56 to 60 atoms): 27 to 137 s each on 16 vCPUs (AMD EPYC, Intel Xeon).", "rev-vdW-DF2 single point on a slab, with a search for lower electronic states, 3 runs (56 to 60 atoms): 19 to 218 s each on 16 vCPUs (AMD EPYC).", "r²SCAN+rVV10 single point on a slab, with a search for lower electronic states, 2 runs (56 to 60 atoms): 134 to 195 s each on 16 vCPUs (AMD EPYC, Intel Xeon).", "optB88-vdW single point on a slab, with a search for lower electronic states, 2 runs (56 to 60 atoms): 45 to 118 s each on 16 vCPUs (AMD EPYC, Intel Xeon).", "RPBE single point on a slab, with a search for lower electronic states, 2 runs (56 to 60 atoms): 26 to 65 s each on 16 vCPUs (AMD EPYC, Intel Xeon).", "rev-vdW-DF2 force constants of an adsorbate by finite differences in the DFT code (60 atoms): 771 s on 16 vCPUs (Intel Xeon)."]}